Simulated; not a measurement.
{"formula": "SrYRh4", "space_group": "F-43m", "property": "electron–phonon coupling and superconductivity", "method": {"name": "Harmonic phonons and their coupling to the electrons by linear response in r²SCAN, without spin–orbit coupling, and then the isotropic Eliashberg equations, with an assumed μ* of 0.13, the conventional value (arXiv:cond-mat/9604124), which we take at the phonons' root mean square energy", "program": "dft", "known_error": "In our tests on 39 superconductors it gave 0.3 to 5.5 times the measured transition temperature, and typically 1.3 times, on 20 its λ was typically 1.5 times the value inferred from experiment, and a few metals that hardly superconduct, or don't, got transitions of up to 12 K."}, "notes": ["The mesh of phonons stands for a supercell 13 Å wide. The electrons' smearing of 0.4 eV, with which the phonons were calculated, can hide a weak charge-density wave. For the sums over the Fermi surface, the phonons and their coupling were interpolated onto a much denser mesh.", "Our own script gets the gap at 0 K, which is Δ and not 2Δ, from the isotropic transition by Mitrović's fit, the coherence length from that gap, and the penetration depth from λ and the plasma energy, as means over directions for a crystal without defects."], "caution": "Some of these results are doubtful; see the notes after them.", "structure": {"cell": {"a": 7.586}, "sites": [["Sr", "4a", 0, 0, 0], ["Y", "4c", 0.25, 0.25, 0.25], ["Rh", "16e", 0.6247, 0.6247, 0.6247]], "relaxed_in": "r²SCAN", "starting_structure": "a calculated one from the Alexandria database"}, "values": {"electron_phonon_coupling_lambda": 0.43, "lambda_by_the_element_that_moves": {"Sr": 0.05, "Y": 0.07, "Rh": 0.31}, "three_lowest_branches_share_of_lambda_percent": 14, "most_strongly_coupled_share_of_the_zone_that_gives_half_of_lambda_percent": 45, "superconducting_temperature_K": 0.48, "superconducting_temperature_at_other_mu_star_K": {"0.10": 0.99, "0.16": 0.19}, "superconducting_temperature_anisotropic_K": 0.47, "superconducting_temperature_by_mcmillans_formula_K": 0.53, "superconducting_temperature_by_allen_and_dynes_formula_K": 0.54, "superconducting_gap_meV": 0.073, "london_penetration_depth_nm": 53, "coherence_length_nm": 940, "sommerfeld_coefficient_with_phonon_enhancement_mJ_per_K2_per_mol_of_formula_units": 13, "states_of_both_spins_at_fermi_level_per_eV_per_atom": 0.64, "plasma_energy_eV": 4.5, "root_mean_square_fermi_speed_1e6_m_per_s": 0.47, "coupling_weighted_logarithmic_mean_phonon_energy_meV": 14, "coupling_weighted_root_mean_square_phonon_energy_meV": 16, "lambda_times_mean_square_phonon_energy_meV2": 100, "phonon_energy_below_which_half_of_lambda_lies_meV": 14, "highest_phonon_energy_meV": 30}, "ground_state": {"method": "r²SCAN", "program": "dft", "energy_above_hull_meV_per_atom": 12, "magnetic_order": "none"}, "notes_on_the_results": {"notes": ["The density of states is averaged over much less than 0.1 eV, and a mean over that range differs from it.", "The anisotropic transition temperature is from equations that let the gap vary over the Fermi surface, and follow the density of states away from the Fermi level. At a quarter of that temperature, the middle 90% of the states at the Fermi level have gaps of 0.056 to 0.087 meV, a spread of 45% of their mean. With a transition under 1 K, that spread is unsure, and isn't among the values.", "With an eighth of the points on the mesh for the Fermi surface, λ comes out 1% lower, and the transition within 0.1 K. The full mesh's density of states is within 3% of the converged one. The phonons' own mesh wasn't refined. At q = (0.5, 0.5, 0.5) in the reciprocal axes of the cell that is given, where a distortion would double the primitive cell, the phonons are merely interpolated, so an instability there could be missed."]}, "run_times": {"this_property": ["r²SCAN single point, 2 runs (6 atoms): 5 s (5×5×5 k-mesh) and 8 s (9×9×9 k-mesh) on 4 vCPUs (Intel Xeon).", "r²SCAN relaxation (6 atoms, 7×7×7 k-mesh, 2 steps): 7 s on 4 vCPUs (Intel Xeon).", "r²SCAN DFPT electron–phonon coupling with its ground state, Boltzmann resistivity and Eliashberg equations (6 atoms, 432 k-points, 16-point q-mesh, 8,192-point fine k- and q-mesh): 7.3 min on 16 vCPUs (AMD EPYC).", "Together these used 2.0 vCPU-hours."]}}